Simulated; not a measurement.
{"formula": "RbSn2(AsO4)3", "space_group": "R-3c", "property": "electronic permittivity and Born charges", "method": {"name": "HSE06 perturbation theory, with the ions held, on the structure from r²SCAN", "program": "dft", "known_error": "In our tests of HSE06 on 19 crystals without moments, the electronic permittivity was typically 2% from the measured one, and at worst 35% too low."}, "notes": ["The indices and the reflectance, at normal incidence, hold well below the gap and above the vibrations, and the polarisability is by Clausius and Mossotti's relation. A single permittivity is a mean over directions, and the single index and the reflectance follow from the mean electronic permittivity. The principal indices are listed lowest first, and the birefringence is their spread.", "Tensors have x along a and y in the plane of a and b, and a Born tensor is that of the atom at its site's listed position, with a row for each direction of the field. An element's sites are numbered in the structure's order.", "The values leave out spin–orbit coupling.", "The remaining notes are on the crystal's structure and ground state.", "The gap in r²SCAN is typically 20 to 30% too narrow, by our tests."], "caution": "Some of these results are doubtful; see the notes after them.", "structure": {"cell": {"a": 8.787, "c": 24.876}, "sites": [["Rb", "6b", 0, 0, 0], ["Sn", "12c", 0, 0, 0.1512], ["As", "18e", 0.2797, 0, 0.25], ["O", "36f", 0.0344, 0.1929, 0.9012], ["O", "36f", 0.0754, 0.2183, 0.1968]], "relaxed_in": "r²SCAN", "starting_structure": "a calculated one from the Materials Cloud three-dimensional crystals database, as copied in the data set Massive Atomic Diversity"}, "values": {"electronic_permittivity": 2.85, "refractive_index": 1.69, "principal_refractive_indices": [1.679, 1.679, 1.703], "birefringence": 0.024, "reflectance_below_the_gap": 0.065, "electronic_polarisability_Å3_per_formula_unit": 25.2, "electronic_permittivity_tensor": [[2.82, 0, 0], [0, 2.82, 0], [0, 0, 2.9]], "born_charges_e": [{"site": "Rb", "mean": 1.28, "tensor": [[1.18, -0.03, 0], [0.03, 1.18, 0], [0, 0, 1.49]]}, {"site": "Sn", "mean": 4.67, "tensor": [[4.54, -0.36, 0], [0.36, 4.54, 0], [0, 0, 4.93]]}, {"site": "As", "mean": 3.71, "tensor": [[3.94, 0, 0], [0, 3.63, -0.36], [0, -0.47, 3.55]]}, {"site": "O1", "mean": -1.89, "tensor": [[-1.29, 0.62, 0.28], [0.68, -2.72, -0.73], [0.38, -0.82, -1.65]]}, {"site": "O2", "mean": -1.74, "tensor": [[-1.44, 0.43, 0.52], [0.43, -1.76, -0.74], [0.48, -0.63, -2.02]]}]}, "ground_state": {"method": "r²SCAN", "program": "dft", "energy_above_hull_meV_per_atom": 11, "magnetic_order": "none"}, "notes_on_the_results": {"notes": ["Those differ slightly, which adds to the error of any difference between the runs, and can by itself fail a check.", "The field's k-mesh was a little too coarse. So HSE06's response is corrected by two thirds of the change that r²SCAN shows from that mesh to a converged one, since HSE06's electronic permittivity changed by about that share in our tests. Uncorrected, the mean electronic permittivity is 2.83.", "The structure's stability wasn't tested in HSE06. In r²SCAN a vibration at Γ is imaginary, at 83i cm⁻¹.", "The remaining notes are on the crystal's structure and ground state.", "The crystal lies 11 meV per atom above another structure of this formula, one built by analogy with a form of RbSn₂P₃O₁₂, in space group R-3."]}, "run_times": {"this_property": ["HSE06 single point (36 atoms, 9 k-points): 36 s on 16 vCPUs (Intel Xeon).", "HSE06 DFPT permittivity and Born charges with their ground state (36 atoms, 9 k-points): 12 min on 32 vCPUs (Intel Xeon).", "r²SCAN DFPT permittivity and Born charges with their ground state (36 atoms, 9 k-points): 88 s on 16 vCPUs (Intel Xeon).", "r²SCAN DFPT permittivity and Born charges with their ground state (36 atoms, 25 k-points, further k-points of its own for the field's response): 34 s on 16 vCPUs (AMD EPYC).", "Together these used 6.9 vCPU-hours."]}}